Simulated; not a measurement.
{"formula": "In3CrS6", "space_group": "R3", "property": "piezoelectric response", "method": {"name": "r²SCAN, from the Berry phases and stresses of strained cells, the Born charges and the vibrations at Γ, at 0 K, with those charges from Berry phases, and with the electronic permittivity in PBEsol+U (U = 2.8 eV on Cr), in its magnetic order and averaged over that order's domains", "program": "dft", "known_error": "In our tests of r²SCAN on three crystals like wurtzite, d₃₃ was 2 to 20% from the measured one, and a soft crystal's coefficients, or those whose electrons' and atoms' parts largely cancel, can be much further off; none of those tests was on a magnet."}, "notes": ["The coefficients are the independent ones of one structural domain, in Voigt's notation, with x along a and y in the plane of a and b. e is for a held strain, and d for a free crystal. Both change sign in the inverted crystal.", "The remaining notes are on the crystal's structure and ground state.", "r²SCAN can choose the wrong magnetic order, or give one to a crystal that really has none."], "caution": "Some of these results are doubtful; see the notes after them.", "values": {"largest_longitudinal_e_C_per_m2": 0.29, "largest_longitudinal_d_pC_per_N": 2.6, "largest_shear_d_pC_per_N": 4.3, "size_of_hydrostatic_d_pC_per_N": 1.9, "largest_longitudinal_g_mV_m_per_N": 13.6, "largest_thickness_coupling_k2_percent": 0.3, "largest_shear_thickness_coupling_k2_percent": 0.4, "largest_clamped_film_e31f_C_per_m2": 0.25, "largest_harvesting_figure_GPa": 0.39, "e_C_per_m2": {"e11": -0.13, "e14": -0.04, "e15": -0.02, "e22": -0.09, "e31": 0.07, "e33": 0.29}, "d_pC_per_N": {"d11": -1.8, "d14": -0.7, "d15": -0.2, "d22": -1.2, "d31": -0.4, "d33": 2.6}, "elastic_constants_GPa": {"C11": 144, "C12": 71.3, "C13": 57.0, "C33": 126, "C44": 30.3, "C14": 1.6, "C15": 5.2}}, "structure": {"cell": {"a": 6.464, "c": 17.321}, "sites": [["In", "3a", 0, 0, 0], ["In", "3a", 0, 0, 0.2067], ["In", "3a", 0, 0, 0.4897], ["Cr", "3a", 0, 0, 0.6961], ["S", "9b", 0.0362, 0.3405, 0.7677], ["S", "9b", 0.0456, 0.6694, 0.2717]], "relaxed_in": "r²SCAN", "starting_structure": "a calculated one from the Alexandria database"}, "ground_state": {"method": "r²SCAN", "program": "dft", "energy_above_hull_meV_per_atom": 40, "magnetic_order": "antiferromagnetic"}, "notes_on_the_results": {"notes": ["Those differ slightly, which adds to the error of any difference between the runs, and can by itself fail a check.", "Perturbation theory here doesn't take r²SCAN with spin, so the electronic permittivity, on which k² and g rest in part, is PBEsol+U's. HSE06 gave no electronic permittivity. The response to a field didn't converge with the k-points of our usual mesh, and no finer one was run. So PBEsol stood in for HSE06, with a U of 2.8 eV on Cr. In our tests PBEsol+U's value was 8 to 34% above HSE06's in seven magnets, and 81% in one with a narrow gap, so it doesn't compare well with another crystal's in HSE06.", "The longitudinal e is largest in size along c, at +0.29 C/m². Of that, −0.06 comes from the electrons with the atoms held, and +0.35 from the atoms' shifts, to which the vibration at 106 cm⁻¹ (69% In, 16% S and 15% Cr, by kinetic energy) gives +0.37.", "A plate's most nearly longitudinal thickness vibration has a coupling k² of up to 0.3%, with the plate's normal along c. Along it, the static permittivity with the cell held is 23.3, and the stiffness against stretching is 126 GPa. A shear thickness vibration's k² is up to 0.4%, with the normal along (x, y, z) = (0.25, 0.97, 0.05). Its motion is along (x, y, z) = (0.91, −0.23, −0.34), with an e of 0.16 C/m² in size and a stiffness at zero field of 38.0 GPa. The static permittivity along that normal is 17.7.", "In a film that its substrate holds in the plane, the transverse coefficient e₃₁,f, which is the charge on its faces for a stretch in the plane, is up to 0.25 C/m² in size, with the film's normal along (x, y, z) = (−0.33, 0.92, 0.20). With that normal, e₃₁,f is +0.25 C/m² for a stretch along (x, y, z) = (0.93, 0.28, 0.24), against +0.10 for one across that. Of the +0.25, +0.03 comes from the electrons with the atoms held, and +0.22 from the atoms' shifts, to which the vibration at 287 cm⁻¹ (55% S and 41% Cr, by kinetic energy) gives +0.11. The harvesting figure e₃₁,f²/ε is up to 0.39 GPa, with the normal along (x, y, z) = (−0.32, 0.93, 0.17), where the film's relative permittivity is 17.9.", "In size, the largest longitudinal d is 2.6 pC/N, along c. The largest voltage coefficient g of a plate with electrodes on its faces, which is d over the free crystal's permittivity, both along its normal, is 13.6 mV m/N, along (x, y, z) = (−0.31, 0.95, 0.07). The largest shear coefficient of any cut is 4.3 pC/N in size, with the field along (x, y, z) = (0.20, 0.98, 0.08), and the shear in a plane that contains the field. The hydrostatic coefficient, which is the polarisation that an equal pressure on all sides gives, is 1.9 pC/N in size. For a field along the polar axis, in whichever sense gives the larger result, the least of the three principal strain coefficients is −0.4 pC/N. That is no further from zero than its error of 0.8 pC/N, so its sign isn't settled.", "For comparison, the crystal was relaxed again and calculated wholly in PBEsol, with a U of 2.8 eV on Cr. Its volume there is 1.6% smaller. Its gap on the k-mesh is then 1.22 eV. That gives a largest longitudinal e of 0.28 C/m² and d of 2.8 pC/N. That relaxation, and any run in PBEsol with phonons or Berry phases, count in this record's times, but not in its values.", "The remaining notes are on the crystal's structure and ground state.", "Without a U, the gap in r²SCAN of a compound with moments on an open d shell can be several times too narrow."]}, "run_times": {"this_property": ["r²SCAN finite-difference Γ-point phonons with their ground state (20 atoms, 48 k-points, spin-polarised): 20 min on 16 vCPUs (Intel Xeon).", "r²SCAN single point with Berry-phase polarisation, 74 runs (20 atoms, 75 k-points, spin-polarised): 11 to 74 s each on 16 vCPUs, summing to 53 min.", "HSE06 single point (20 atoms, 12 k-points, spin-polarised): 54 s on 16 vCPUs (Intel Xeon).", "HSE06 DFPT permittivity and Born charges with their ground state (20 atoms, 12 k-points, spin-polarised): 39 min on 32 vCPUs (Intel Xeon).", "PBEsol+U single point (20 atoms, 24 k-points, spin-polarised): 31 s on 4 vCPUs (Intel Xeon).", "PBEsol+U single point, 2 runs (20 atoms, 108 k-points, spin-polarised): 22 to 48 s each on 16 vCPUs.", "PBEsol+U single point with band energies, 7 runs (20 atoms, 108 k-points, spin-polarised): from 26 s (bands at 75 k-points) to 2.2 min (bands at 108 k-points) on 16 vCPUs, summing to 8.7 min.", "PBEsol+U DFPT permittivity and Born charges with their ground state (20 atoms, 12 k-points, spin-polarised): 2.3 min on 16 vCPUs (Intel Xeon).", "PBEsol+U DFPT permittivity and Born charges with their ground state (20 atoms, 75 k-points, further k-points of its own for the field's response, spin-polarised): 4.7 min on 16 vCPUs (Intel Xeon).", "PBEsol+U relaxation (20 atoms, 24 k-points, spin-polarised, 5 steps): 27 s on 16 vCPUs (Intel Xeon).", "PBEsol+U DFPT Γ-point phonons, permittivity and Born charges with their ground state (20 atoms, 75 k-points, further k-points of its own for the field's response, spin-polarised): 12 min on 16 vCPUs (Intel Xeon).", "PBEsol+U single point with Berry-phase polarisation, 13 runs (20 atoms, 75 k-points, spin-polarised): 9 to 37 s each on 16 vCPUs, summing to 4.4 min.", "Together these used 50 vCPU-hours."]}}